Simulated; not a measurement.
{"film": "amorphous Ga–Zn oxide (Ga:Zn = 5:1)", "defect": "one added H", "method": "Plane-wave PAW DFT in VASP 6.6.1, with the potentials In_d, Ga_d_GW, Zn, O and H, at 450 eV, in a periodic amorphous cell of about 72 metal atoms, made self-consistent at the one k-point (¼, ¼, ¼). Each run begins with a rough one in PBEsol, which in a charged cell gives a BRMIX warning, as it starts from neutral atoms. Every run is a single point at a structure that r²SCAN relaxed in our DFT code, in a cell that a learned potential had quenched. A defect's structure is a minimum from a search about one site. It needn't be the lowest there, nor its charge the stable one. The cell has one defect for about 100 O, and a uniform background cancels any charge. Its O are matched to the perfect film's by the least movement, which also names any vacant site, and a distance from the defect is from the nearest of that site and its H. r²SCAN and LAK are meta-GGAs, and HSE06 is a screened hybrid. A shift is a core electron's binding energy, as XPS sees it, less its element's mean in the perfect cell. An initial-state shift has no hole, and is that of the depth of r²SCAN's 1s level, for the metals too. A shift with the hole comes from the cost in total energy of taking an electron from one atom's O 1s, In 3d, Ga 2p or Zn 2p shell and out of the cell, while the valence electrons relax, without spin, and the atoms and the other core electrons are held. That cost less the 1s level's depth is set against its mean over eight O, or two atoms of that metal, drawn at random from the perfect cell, and the difference is added to the initial-state shift. A defect's cell is aligned with the perfect one on the levels of the half of the atoms that lie furthest from the defect. The atoms described are any hydroxyl's O, the nearest metal to any H on metal and, where electrons are trapped, the nearby metal or pair of metals whose spheres gain most s electrons in r²SCAN. Beside an H, those must also match the metals that hold the electrons in our DFT code. If that leaves no O or no metal, the most changed one is added, which is that within 4 Å whose 1s level the defect moves most, up or down. In, Ga and Zn count as bonded to O within 2.65, 2.35 and 2.5 Å, and to H within 2.45, 2.2 and 2.25, and H to O within 1.3.", "film's_making": "The film is modelled by 8 cubic, periodic and stoichiometric cells of 174 atoms, with no surface and no hydrogen of their own. A learned potential cooled each from a melt, at 10 K/ps from 1,900 to 700 K, at no pressure. r²SCAN relaxed the cells to zero pressure, though a cube keeps a shear stress of about 1 GPa, and aged them: it put a vacancy (neutral, and +2) or a proton at each O, or a hydride beside each metal atom, relaxed, undid that and relaxed again, and kept any form that was over 0.04 eV lower with no O–O or metal–metal bond. A wider search can still find lower ones. A sputtered or ALD film isn't made so, and its structure may differ.", "known_errors": "An initial-state shift can have the wrong sign beside a defect: in our first 450 or so defects, r²SCAN's hole added 0.4 to 1.0 eV at a hydroxyl, and took 0.3 to 1.0 eV from a metal with trapped electrons, 0.2 ± 0.1 from a hydride's metal and 0.1 ± 0.2 from an O beside a vacancy. Beside a charged defect that was alone, with no free carriers, the shifts would be roughly 0.2 eV higher for each positive charge and lower for each negative one, which can be 100% of them, and that isn't added. The few drawn atoms leave the zero of the shifts with a hole unsure by about 0.04 eV, or 8% of a shift of 0.5 eV. In five defects' cells, a cutoff of 600 eV or four k-points moved r²SCAN's shifts by at most 0.01 eV, or 2% of their mean size. Between gases, such shifts were within about 5% of those of PySCF with all electrons, though each metal had only two or three gases. No larger cell was tried, and no second code has repeated a film.", "lab_check": "Against hydroxyls' measured O 1s shifts in eight crystalline hydroxides and oxyhydroxides, r²SCAN's were 14% (0.16 eV) off on average, mostly too small, which passes our bar of 25%. LAK's and HSE06's were 12% off. In amorphous InGaZnO₄, ZnGa₂O₄ and ZnAl₂O₄, seven separations of O 1s from a metal's line, less the same in that metal's own oxide, were 92% (0.23 eV) off in r²SCAN, which misses that bar, though the sources themselves scatter by 0.1 to 0.3 eV. The shifts of metal–metal bonds in GaSe and InSe had the right sign and were 33% too small, but are too few for a test. No shift at a vacancy or a hydride was checked.", "series": "XPS shifts: added H atoms in amorphous Ga–Zn oxide (Ga:Zn = 5:1)", "cell": {"name": "cell 6, site 113", "atoms_with_no_defect": "Ga60 Zn12 O102", "side_Å": 12.78, "film's_density_g/cm³": 5.2}, "charge": "+1", "hydrogen_is": "a hydroxyl", "atoms_within_4_Å_of_the_defect_or_described_below,_by_their_numbers_in_this_cell,_xyz_in_Å": "H 174: 0.00 0.00 0.00; O 168: 0.19 0.62 -0.77; O 143: -0.43 -1.18 0.93; Ga 17: -1.42 1.60 -0.99; Zn 69: 1.71 1.82 -0.21; Zn 60: 0.18 -0.84 -2.40; Ga 24: 0.44 -2.52 -0.19; O 100: -1.99 1.61 0.76; Ga 38: -2.28 -0.02 1.55; Ga 0: 0.11 -1.00 2.68; O 131: -1.03 -2.20 -1.59; O 138: 1.69 -1.88 -1.51; O 79: 1.42 1.97 1.82; O 148: -2.55 0.59 -1.98; O 128: -1.20 0.22 3.10; O 156: 3.32 -0.27 0.27; O 89: -3.24 -1.11 0.39; O 132: 2.64 1.06 -2.02; O 113: 1.89 -0.66 2.88; O 86: 1.74 -2.92 1.21; Ga 59: 2.91 -1.59 1.57; Ga 30: -2.69 -2.39 -0.79; O 119: 0.24 0.58 -3.64; O 111: -0.95 3.18 -1.69", "atoms": [{"line": "O 1s of atom 168", "is": "a hydroxyl's O", "neighbours_(and_how_many_O_each_metal_has)": "Ga at 1.89 Å (4 O), Zn at 2.02 Å (4 O), Zn at 2.20 Å (5 O); H at 1.007 Å", "from_the_defect_Å": 1.01, "in_the_perfect_film": "Ga at 1.81 Å (4 O), Zn at 1.88 Å (3 O), Zn at 1.96 Å (4 O)", "moved_from_there_Å": 0.15, "initial-state_shift_in_r²SCAN_eV": 0.73, "of_which_the_change_from_the_perfect_film_eV": 1.63, "shift_with_the_hole_eV": {"r²SCAN": 1.2, "LAK": 1.29, "HSE06": 1.21}}, {"line": "Ga 2p of atom 17", "is": "the most changed metal within 4 Å", "neighbours": "O at 1.80, 1.81, 1.84 and 1.89 Å; nearest metal Ga at 3.13 Å", "from_the_defect_Å": 2.36, "in_the_perfect_film": "O at 1.81, 1.82, 1.82 and 1.85 Å; nearest metal Zn at 3.00 Å", "moved_from_there_Å": 0.11, "initial-state_shift_in_r²SCAN_eV": -0.25, "of_which_the_change_from_the_perfect_film_eV": 0.56, "shift_with_the_hole_eV": {"r²SCAN": -0.16, "LAK": -0.19, "HSE06": -0.16}}], "other_atoms_within_4_Å": {"columns": "the atom (and its neighbours), its distance from the defect in Å, its initial-state shift in r²SCAN, and the change in that from the perfect film, in eV", "rows": ["O 143 (Ga3) 1.56 0.28 0.37", "Zn 69 (4 O, was 3 O) 2.50 0.45 0.24", "Zn 60 (5 O, was 4 O) 2.55 0.46 0.39", "Ga 24 (5 O) 2.56 0.20 0.09", "O 100 (Ga3) 2.68 0.09 0.21", "Ga 38 (5 O) 2.75 0.22 0.24", "Ga 0 (4 O) 2.86 0.26 0.18", "O 131 (Ga2Zn2) 2.90 0.33 0.09", "O 138 (Ga3Zn) 2.94 0.25 0.20", "O 79 (Ga2Zn) 3.03 0.30 0.10", "O 148 (Ga2Zn) 3.28 -0.29 0.17", "O 128 (Ga3) 3.33 0.47 0.26", "O 156 (Ga3) 3.34 0.65 0.14", "O 89 (Ga3Zn) 3.45 0.07 0.10", "O 132 (Ga2Zn, was Ga3) 3.49 0.33 0.10", "O 113 (Ga3) 3.51 0.88 0.12", "O 86 (Ga3) 3.60 0.09 0.08", "Ga 59 (4 O) 3.67 0.34 0.09", "Ga 30 (4 O) 3.69 -0.26 0.05", "O 119 (Ga2Zn) 3.70 0.34 0.19", "O 111 (Ga3) 3.73 -0.21 0.18"]}, "initial-state_shifts_in_r²SCAN_of_the_cell's_101_O_other_than_a_hydroxyl's": {"mean_change_from_the_perfect_film_of_the_14_within_4_Å_eV": 0.16, "greatest_eV": {"here": 1.22, "at_the_same_sites_in_the_perfect_film": 1.24}, "number_over_+0.8_eV": {"here": 5, "at_the_same_sites_in_the_perfect_film": 4}}, "rough_addition_to_the_shifts_beside_the_defect_if_it_were_alone,_with_no_background_or_free_carriers,_as_a_point_charge_in_the_film's_calculated_static_permittivity_eV": 0.24, "mean_seconds_for_one_hole_on_16_vCPUs,_with_the_last_two_starting_from_r²SCAN's_orbitals": {"the start in PBEsol": 263, "r²SCAN": 380, "LAK": 376, "HSE06": 2986}, "run_times": ["r²SCAN ground state, with core levels and field gradients, in VASP, 2 runs (174 to 175 atoms): 408 to 614 s each on 16 vCPUs (AMD EPYC).", "single points with a core hole in r²SCAN, then LAK, then HSE06, in VASP, 2 runs (175 atoms): 3,365 to 4,648 s each on 16 vCPUs (AMD EPYC).", "LAK ground state, with core levels and field gradients, in VASP (175 atoms): 521 s on 16 vCPUs (Intel Xeon).", "HSE06 ground state, with core levels and field gradients, in VASP (175 atoms): 3,508 s on 16 vCPUs (AMD EPYC)."]}